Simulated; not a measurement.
{"formula": "SrMgGe", "space_group": "Pnma", "property": "surface energy and band edges", "of": {"face": "(0 0 1)", "termination": "Sr, with Ge at 0.64 Å beneath it as cut"}, "method": {"name": "r²SCAN on a slab, with HSE06 for the band edges that are marked so", "program": "dft", "known_error": "In our tests on ten faces, ionisation energies were on average 0.4 eV off in HSE06 and 0.8 in r²SCAN, and up to 1.1 and 1.7 too low (MgO), and seven faces' affinities 0.3 and 0.4 eV off on average, and up to 0.9 and 1.2; the surface energy is untested."}, "notes": ["The band edges are the crystal's own, and leave out the face's states in the gap.", "The slab is bare and stoichiometric. A learned potential (PET-OMat) chose its cut and starting positions, from which r²SCAN relaxed it, with its middle held. A reconstruction may have been missed.", "The remaining notes are on the crystal's structure and ground state.", "A real form can lie above another if it is made at high pressure or temperature. DFT can also misrank two forms, as r²SCAN puts rutile above anatase, and hcp Co above bcc."], "caution": "The crystal's structure or ground state is in some doubt; see the notes after the results.", "structure": {"cell": {"a": 7.842, "b": 4.605, "c": 8.567}, "sites": [["Sr", "4c", 0.0151, 0.25, 0.1834], ["Mg", "4c", 0.1413, 0.25, 0.5629], ["Ge", "4c", 0.2803, 0.25, 0.8914]], "relaxed_in": "r²SCAN", "starting_structure": "a calculated one from the Materials Project", "slab": {"atoms": 36, "thickness_A": 25.7, "surface_cell": {"a": 4.6, "b": 7.84, "gamma": 90.0}}}, "values": {"surface_energy_J_per_m2": 0.77, "ionisation_energy_eV": 2.12, "electron_affinity_eV": 1.8, "ionisation_energy_hse06_eV": 2.18, "electron_affinity_hse06_eV": 1.79, "gap_at_face_eV": 0.16, "empty_surface_states_below_conduction_bottom_eV": 0.16, "tensile_surface_stress_averaged_over_directions_N_per_m": 0.6, "outer_atoms_move_out_from_slab_middle_A": {"Sr": 0.09}}, "ground_state": {"method": "r²SCAN", "program": "dft", "energy_above_hull_meV_per_atom": 11, "magnetic_order": "none"}, "notes_on_the_results": {"notes": ["The cut breaks 11.1 Sr–Ge (3.32 Å) and 5.5 Mg–Ge (3.02 Å) bonds per nm², besides 16.6 Sr–Mg (3.40 Å) contacts, for the two new faces together.", "The remaining notes are on the crystal's structure and ground state.", "The crystal lies 11 meV per atom above another structure of this formula, one built by analogy with a form of BaMgGe, in space group P4/nmm.", "In r²SCAN, a gap as narrow as this crystal's is often half the real one, or less."]}, "run_times": {"this_property": ["The learned potential PET-OMat, first guess at the structure, which DFT may not use (12 atoms): 14 s on 4 vCPUs (AMD EPYC).", "The learned potential PET-OMat, screening and relaxations of candidate slabs, 3 runs (at most 128 atoms): from 30 s (1 face) to 4.5 min (14 faces) on 16 vCPUs (AMD EPYC), summing to 5.9 min.", "r²SCAN relaxation in a fixed cell, 7 runs (cell with vacuum): from 17 s (24 atoms, 15 k-points, 5 steps) to 60 s (36 atoms, 32 k-points, 4 steps) on 16 vCPUs (AMD EPYC), summing to 3.5 min.", "r²SCAN single point, 6 runs: from 16 s (24 atoms, 28 k-points, cell with vacuum) to 54 s (36 atoms, 28 k-points, cell with vacuum) on 16 vCPUs (AMD EPYC), summing to 3.4 min.", "r²SCAN single point, 6 runs: from 16 s (12 atoms, 140 k-points) to 91 s (24 atoms, 28 k-points, cell with vacuum) on 4 vCPUs (AMD EPYC), summing to 3.6 min.", "r²SCAN single point with band energies, 3 runs (36 atoms, cell with vacuum): from 43 s to 89 s (both of those: 28 k-points, bands at 22 k-points) on 16 vCPUs (AMD EPYC), summing to 3.5 min.", "r²SCAN single point with band energies, 2 runs (12 atoms, bands at 1 k-point): 10 s (54 k-points) and 15 s (72 k-points) on 4 vCPUs (AMD EPYC).", "HSE06 single point with band energies (12 atoms, 54 k-points, bands at 4 k-points): 33 s on 16 vCPUs (AMD EPYC).", "HSE06 single point, 3 runs (24 atoms, cell with vacuum): from 4.8 min (8 k-points) to 8.1 min (12 k-points) on 16 vCPUs (AMD EPYC), summing to 19 min.", "Together these used 10 vCPU-hours.", "These runs were for 3 cuts of its faces together."]}}